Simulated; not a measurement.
{"material": "amorphous Ca₀.₆Si₀.₄O₁.₄ on monolayer WSe₂", "family": "amorphous insulators on monolayer channels", "design": {"channel": "WSe2", "host": "Ca", "guest": "Si", "share": 0.4, "nitrogen": 0}, "what": "one cell of amorphous Ca₀.₆Si₀.₄O₁.₄", "formula": "Ca28O66Si19", "method": "Quenched from the melt with the learned potential PET-MAD, which also gave the vibrations, and relaxed with its cell in r²SCAN (our DFT code). The gap with vibrations is from one snapshot, so its difference from the gap at rest is noisy. A gap is at Γ. It passes over one filled level for every 20 anions, and up to as many empty ones that are spread over fewer than ten atoms. The optical permittivity is from r²SCAN in VASP.", "check_against_measurements": {"summary": "This method failed its check, against 20 barriers for holes by photoemission on MoS₂ and WS₂ of one or more layers. A change of insulator was 1.31 eV off (root mean square), where 0.5 was allowed and predicting no change gives 1.28. The values were 1.0 eV off, and the worst, one each of TiO₂ and ZnO, 2.5 eV. Three changes of channel on silica were 0.95 eV off, against 0.57. Six conduction edges by internal photoemission were from 0.4 eV too low to 1.4 eV too high. These figures are from before hydrogen was tethered to the anions in the melt. The channel's gap, which the barrier for electrons subtracts, is unchecked, as are the density, the permittivity and the bonds.", "properties": {}}, "caveats": ["By our own rule, a cell is partly crystallised if its cations' strongest Bragg peak is over half a perfect crystal's. Glassy ones have 0.15 to 0.4 of it, and some lie between.", "The hybrid's gaps of these glasses can miss those of real films by about 2 eV either way. Silica's is 9.9 eV against a measured 8.9 (Afanas'ev and Stesmans, 2000)."], "quench_ps": 13.8, "partly_crystallised": false, "density_g_cm3": 2.787, "optical_permittivity_zz": 2.706, "gap_ev": {"r2scan": 4.361, "hse06": 5.37, "dielectric_dependent_pbe0": 7.2, "dielectric_dependent_pbe0_with_vibrations": 7.03}, "cations": {"Ca": {"anions_around": 5.857, "median_bond_angstrom": 2.386}, "Si": {"anions_around": 4.0, "median_bond_angstrom": 1.631}}, "largest_force_left_ev_angstrom": 0.09, "structure_from_learned_potential": {"lattice_angstrom": [[11.831, 0.0, 0.0], [0.0, 11.831, 0.0], [0.0, 0.0, 11.831]], "sites_fractional": [["Si", 0.9868, 0.7597, 0.6162], ["Ca", 0.8608, 0.1229, 0.0571], ["Ca", 0.0127, 0.6263, 0.0453], ["O", 0.4731, 0.4809, 0.753], ["O", 0.7508, 0.2133, 0.5489], ["O", 0.8843, 0.0273, 0.6921], ["Si", 0.8789, 0.8749, 0.0924], ["Si", 0.2772, 0.9766, 0.8632], ["O", 0.7103, 0.1837, 0.325], ["Ca", 0.9073, 0.8152, 0.8589], ["O", 0.8534, 0.4308, 0.4668], ["O", 0.2121, 0.6471, 0.3016], ["Si", 0.1312, 0.2707, 0.3314], ["Si", 0.7629, 0.3293, 0.8287], ["Ca", 0.9558, 0.527, 0.7425], ["O", 0.651, 0.2856, 0.7587], ["O", 0.1248, 0.8472, 0.2746], ["O", 0.2838, 0.7579, 0.5275], ["O", 0.5114, 0.4041, 0.5413], ["O", 0.4409, 0.1382, 0.4477], ["O", 0.9042, 0.6447, 0.2326], ["O", 0.2972, 0.9909, 0.1153], ["Si", 0.6173, 0.146, 0.229], ["O", 0.3048, 0.4767, 0.6083], ["O", 0.021, 0.2902, 0.4159], ["O", 0.2063, 0.542, 0.0311], ["O", 0.8813, 0.3163, 0.1401], ["O", 0.2461, 0.9791, 0.469], ["Si", 0.4439, 0.3069, 0.1342], ["Ca", 0.2036, 0.5685, 0.4909], ["O", 0.548, 0.2714, 0.2249], ["O", 0.409, 0.4351, 0.1679], ["O", 0.277, 0.7749, 0.1224], ["Si", 0.5217, 0.61, 0.7775], ["Ca", 0.943, 0.2124, 0.6089], ["O", 0.6788, 0.1353, 0.1087], ["O", 0.3435, 0.8334, 0.3252], ["Ca", 0.1058, 0.955, 0.1036], ["Ca", 0.6953, 0.3369, 0.0635], ["Si", 0.1571, 0.448, 0.9436], ["Ca", 0.0182, 0.7001, 0.3676], ["Ca", 0.6319, 0.9543, 0.0159], ["Si", 0.7501, 0.1291, 0.4441], ["O", 0.7185, 0.781, 0.8413], ["O", 0.4606, 0.9132, 0.4784], ["O", 0.3353, 0.0991, 0.8635], ["O", 0.972, 0.837, 0.5031], ["Ca", 0.3352, 0.0703, 0.2883], ["O", 0.6965, 0.7282, 0.3086], ["O", 0.5366, 0.6085, 0.9128], ["Ca", 0.7226, 0.0986, 0.7577], ["Ca", 0.8058, 0.9207, 0.5524], ["O", 0.3441, 0.2203, 0.1614], ["O", 0.7344, 0.4333, 0.9118], ["O", 0.869, 0.0639, 0.4377], ["Ca", 0.0401, 0.9927, 0.3813], ["Ca", 0.2497, 0.7415, 0.712], ["O", 0.0436, 0.5077, 0.3833], ["Ca", 0.492, 0.2002, 0.8312], ["Ca", 0.4337, 0.3193, 0.3938], ["O", 0.0447, 0.412, 0.5959], ["Ca", 0.7248, 0.6157, 0.9553], ["O", 0.852, 0.7291, 0.6634], ["O", 0.0505, 0.6456, 0.583], ["O", 0.2479, 0.3479, 0.9262], ["O", 0.4891, 0.8561, 0.1088], ["O", 0.047, 0.1816, 0.0584], ["Si", 0.3254, 0.8693, 0.4633], ["O", 0.4977, 0.3113, 0.008], ["Si", 0.7153, 0.742, 0.7114], ["O", 0.5403, 0.0394, 0.2565], ["Ca", 0.5056, 0.8965, 0.751], ["Ca", 0.3024, 0.1087, 0.6234], ["O", 0.9207, 0.9613, 0.1891], ["Si", 0.9898, 0.4183, 0.4729], ["Si", 0.4197, 0.4111, 0.6434], ["O", 0.4375, 0.7082, 0.7374], ["O", 0.6571, 0.8368, 0.6358], ["Ca", 0.2386, 0.1732, 0.0093], ["O", 0.9096, 0.6315, 0.8985], ["Ca", 0.2327, 0.4782, 0.2152], ["Ca", 0.7002, 0.3876, 0.5947], ["O", 0.0504, 0.8158, 0.7228], ["Ca", 0.1882, 0.3463, 0.7093], ["O", 0.1465, 0.1382, 0.3083], ["Ca", 0.55, 0.8487, 0.295], ["O", 0.6491, 0.6176, 0.7101], ["O", 0.1244, 0.4982, 0.8223], ["O", 0.7989, 0.2208, 0.9063], ["O", 0.0388, 0.4066, 0.01], ["Ca", 0.8619, 0.4563, 0.2749], ["O", 0.8276, 0.9495, 0.9884], ["O", 0.7288, 0.5552, 0.1521], ["Si", 0.3614, 0.877, 0.0717], ["O", 0.1511, 0.9913, 0.9164], ["O", 0.7766, 0.7789, 0.1103], ["O", 0.2756, 0.9322, 0.733], ["O", 0.5851, 0.0289, 0.8614], ["Si", 0.238, 0.7726, 0.2552], ["O", 0.5011, 0.0577, 0.6439], ["O", 0.0934, 0.3387, 0.2107], ["Ca", 0.0646, 0.0097, 0.7398], ["O", 0.1246, 0.1685, 0.6636], ["O", 0.2422, 0.343, 0.3689], ["Ca", 0.407, 0.4855, 0.9709], ["O", 0.8531, 0.363, 0.7294], ["O", 0.3779, 0.2871, 0.6873], ["O", 0.6506, 0.0299, 0.4732], ["Si", 0.0122, 0.3056, 0.1017], ["O", 0.35, 0.8776, 0.9319], ["Si", 0.5154, 0.0413, 0.5107], ["Si", 0.7691, 0.6755, 0.2087], ["O", 0.9911, 0.8125, 0.0421]]}, "structure_after_r2scan": {"lattice_angstrom": [[11.457, 0.183, 0.427], [0.183, 11.538, -0.051], [0.427, -0.051, 12.241]], "sites_fractional": [["Si", 0.9952, 0.7797, 0.6338], ["Ca", 0.8708, 0.1209, 0.0341], ["Ca", 0.9764, 0.5791, 0.0645], ["O", 0.5101, 0.4835, 0.7237], ["O", 0.7544, 0.2674, 0.4595], ["O", 0.859, 0.0648, 0.6424], ["Si", 0.8505, 0.8296, 0.1442], ["Si", 0.2438, 0.9668, 0.8619], ["O", 0.7424, 0.1544, 0.275], ["Ca", 0.9446, 0.8179, 0.8987], ["O", 0.8433, 0.4826, 0.4863], ["O", 0.2289, 0.6616, 0.307], ["Si", 0.133, 0.2907, 0.3487], ["Si", 0.7866, 0.306, 0.8066], ["Ca", 0.9536, 0.5284, 0.7526], ["O", 0.6595, 0.2727, 0.7614], ["O", 0.1301, 0.8708, 0.287], ["O", 0.3267, 0.7504, 0.5151], ["O", 0.5074, 0.4093, 0.5266], ["O", 0.4468, 0.147, 0.4338], ["O", 0.8562, 0.5834, 0.2375], ["O", 0.29, 0.9997, 0.1119], ["Si", 0.6297, 0.1408, 0.2017], ["O", 0.3068, 0.5096, 0.6269], ["O", 0.0046, 0.3331, 0.4113], ["O", 0.1775, 0.521, 0.0402], ["O", 0.8878, 0.312, 0.1416], ["O", 0.2692, 0.9759, 0.4822], ["Si", 0.4525, 0.3143, 0.1415], ["Ca", 0.2056, 0.5884, 0.4886], ["O", 0.5637, 0.2743, 0.2189], ["O", 0.4049, 0.441, 0.1856], ["O", 0.2781, 0.7816, 0.1259], ["Si", 0.5344, 0.61, 0.7791], ["Ca", 0.9357, 0.2233, 0.5651], ["O", 0.6807, 0.1374, 0.0757], ["O", 0.3576, 0.8487, 0.3148], ["Ca", 0.095, 0.9388, 0.1138], ["Ca", 0.7034, 0.3436, 0.0462], ["Si", 0.1691, 0.4171, 0.9485], ["Ca", 0.9714, 0.7267, 0.3308], ["Ca", 0.6404, 0.9541, 0.9874], ["Si", 0.7666, 0.1407, 0.4038], ["O", 0.7448, 0.8098, 0.8582], ["O", 0.4925, 0.9146, 0.4513], ["O", 0.2892, 0.0994, 0.86], ["O", 0.9847, 0.8282, 0.5088], ["Ca", 0.3441, 0.07, 0.286], ["O", 0.6282, 0.6589, 0.2872], ["O", 0.5322, 0.5956, 0.9092], ["Ca", 0.6794, 0.0818, 0.716], ["Ca", 0.8093, 0.9272, 0.5269], ["O", 0.354, 0.222, 0.1683], ["O", 0.7738, 0.4165, 0.8908], ["O", 0.8915, 0.0784, 0.4185], ["Ca", 0.0805, 0.997, 0.4345], ["Ca", 0.2714, 0.7207, 0.6923], ["O", 0.0442, 0.5557, 0.3902], ["Ca", 0.4671, 0.2308, 0.8434], ["Ca", 0.4351, 0.3337, 0.3841], ["O", 0.0521, 0.4531, 0.5834], ["Ca", 0.7243, 0.6133, 0.9423], ["O", 0.8649, 0.7216, 0.6708], ["O", 0.0919, 0.6769, 0.6396], ["O", 0.2966, 0.353, 0.9322], ["O", 0.4932, 0.8613, 0.0815], ["O", 0.0464, 0.1353, 0.1158], ["Si", 0.3561, 0.8666, 0.4533], ["O", 0.5072, 0.3257, 0.017], ["Si", 0.7377, 0.7658, 0.7326], ["O", 0.5488, 0.0369, 0.2361], ["Ca", 0.4825, 0.9057, 0.7539], ["Ca", 0.2933, 0.0992, 0.6348], ["O", 0.8242, 0.8587, 0.2716], ["Si", 0.9829, 0.4672, 0.4753], ["Si", 0.4214, 0.4255, 0.6369], ["O", 0.451, 0.7128, 0.7433], ["O", 0.6754, 0.8646, 0.6636], ["Ca", 0.2455, 0.1737, 0.0292], ["O", 0.9207, 0.633, 0.9102], ["Ca", 0.2171, 0.4949, 0.2263], ["Ca", 0.6931, 0.405, 0.5971], ["O", 0.0076, 0.8759, 0.7272], ["Ca", 0.1775, 0.3557, 0.6845], ["O", 0.1609, 0.1559, 0.3544], ["Ca", 0.5698, 0.8393, 0.2604], ["O", 0.6733, 0.6376, 0.7385], ["O", 0.1112, 0.4521, 0.8383], ["O", 0.8462, 0.1919, 0.8659], ["O", 0.0826, 0.3208, 0.0116], ["Ca", 0.8208, 0.3984, 0.3169], ["O", 0.8476, 0.9316, 0.052], ["O", 0.6981, 0.5202, 0.1104], ["Si", 0.3588, 0.8833, 0.0617], ["O", 0.1103, 0.9611, 0.9191], ["O", 0.7501, 0.7363, 0.11], ["O", 0.2721, 0.9191, 0.7373], ["O", 0.5578, 0.0417, 0.8575], ["Si", 0.2456, 0.7873, 0.2598], ["O", 0.4984, 0.053, 0.6237], ["O", 0.103, 0.3298, 0.2205], ["Ca", 0.9974, 0.0687, 0.7573], ["O", 0.1101, 0.174, 0.6421], ["O", 0.2354, 0.3756, 0.3803], ["Ca", 0.4005, 0.5052, 0.0059], ["O", 0.862, 0.3513, 0.6981], ["O", 0.3751, 0.3009, 0.6835], ["O", 0.6656, 0.0547, 0.4623], ["Si", 0.0238, 0.2739, 0.1282], ["O", 0.3316, 0.8789, 0.9314], ["Si", 0.5223, 0.0491, 0.4925], ["Si", 0.7268, 0.6204, 0.1966], ["O", 0.9823, 0.7695, 0.1202]]}, "run_times": ["r²SCAN and HSE06 on the channel in our DFT code, 2 runs (3 to 12 atoms): 24 to 45 s each on 16 vCPUs (AMD EPYC, Intel Xeon).", "melt, quench and vibrations of the glass with PET-MAD, 6 runs (113 atoms): 1,828 to 2,548 s each on 4 vCPUs (AMD EPYC).", "r²SCAN relaxation of the glass in our DFT code, 6 runs (113 atoms): 233 to 663 s each on 16 vCPUs (AMD EPYC, Intel Xeon).", "levels of the glass in our DFT code, once with HSE06 and twice with dielectric-dependent PBE0, 6 runs (113 atoms): 206 to 513 s each on 16 vCPUs (AMD EPYC, Intel Xeon).", "melt and quench of the film with PET-MAD, 16 runs (144 atoms): 1,176 to 3,022 s each on 4 vCPUs (AMD EPYC, Intel Xeon).", "relaxation of the sheet on the film with PET-MAD and D3, 16 runs (180 atoms): 320 to 656 s each on 4 vCPUs (AMD EPYC, Intel Xeon).", "r²SCAN+rVV10 relaxation of the stack in our DFT code, 16 runs (180 atoms): 82 to 363 s each on 16 vCPUs (AMD EPYC, Intel Xeon)."]}